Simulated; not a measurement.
{"formula": "Na2PtO2", "space_group": "Immm", "property": "spin–orbit splittings at the band edges", "method": {"name": "r²SCAN with spin–orbit coupling", "program": "dft", "known_error": "In our tests on 11 semiconductors with no atom heavier than tellurium, r²SCAN's split-off energies were typically 5% under the measured ones (in Carrier and Wei, arXiv:cond-mat/0403409), while its gaps are usually too narrow, and its spin splittings have had only one test against measurement (Sakano et al., arXiv:1205.3005)."}, "notes": ["The bands, and so the gap, were made self-consistent with spin–orbit coupling, with no atom moved.", "The crystal has an inversion, which with time reversal keeps every level twofold, so no band's spins are split.", "Coordinates of k are in the reciprocal axes of the conventional cell.", "The remaining notes are on the crystal's structure and ground state.", "In our tests on compounds of Rh, Ir, Pd, Pt or Au with oxygen or a halogen, the gap in r²SCAN was typically 30 to 50% narrower than HSE06's, which may itself be too wide."], "structure": {"cell": {"a": 3.138, "b": 4.571, "c": 9.428}, "sites": [["Na", "4i", 0, 0, 0.3237], ["Pt", "2a", 0, 0, 0], ["O", "4j", 0.5, 0, 0.1401]], "relaxed_in": "r²SCAN", "starting_structure": "a measured one from the Crystallography Open Database"}, "values": {"r²SCAN_gap_without_the_coupling_eV": 1.98, "r²SCAN_gap_with_the_coupling_eV": 1.98, "valence_top_at": "zone-boundary point k = (0, 0, 1)", "conduction_bottom_at": "near k = (0.29, 0, 0.99)", "valence_spin_splitting_meV": 0, "valence_spin_splitting_coefficient_α_eV_Å": 0, "conduction_spin_splitting_meV": 0, "conduction_spin_splitting_coefficient_α_eV_Å": 0}, "ground_state": {"method": "r²SCAN", "program": "dft", "energy_above_hull_meV_per_atom": 0, "magnetic_order": "none"}, "notes_on_the_results": {"notes": ["Without the coupling, neither edge is a threefold level that lies clear of the other bands, so no split-off energy is given."]}, "run_times": {"this_property": ["r²SCAN+SOC single point with band energies (5 atoms, 128 k-points, with a search for the band edges over many further k-points): 5 s on 16 vCPUs (AMD EPYC)."]}}